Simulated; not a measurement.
{"formula": "Sr6Sc2Al4O15", "space_group": "C2", "property": "spin–orbit splittings at the band edges", "method": {"name": "r²SCAN with spin–orbit coupling", "program": "dft", "known_error": "In our tests on 11 semiconductors with no atom heavier than tellurium, r²SCAN's split-off energies were typically 5% under the measured ones (in Carrier and Wei, arXiv:cond-mat/0403409), while its gaps are usually too narrow, and its spin splittings have had only one test against measurement (Sakano et al., arXiv:1205.3005)."}, "notes": ["The bands, and so the gap, were made self-consistent with spin–orbit coupling, with no atom moved.", "Coordinates of k are in the reciprocal axes of the conventional cell.", "The remaining notes are on the crystal's structure and ground state.", "The gap in r²SCAN is typically 20 to 30% too narrow, by our tests."], "structure": {"cell": {"a": 17.215, "b": 5.626, "c": 7.559, "beta": 91.33}, "sites": [["Sr", "2a", 0, 0, 0], ["Sr", "2b", 0, 0.9401, 0.5], ["Sr", "4c", 0.1621, 0.5464, 0.9722], ["Sr", "4c", 0.1736, 0.5268, 0.4983], ["Sc", "4c", 0.1583, 0.0263, 0.2489], ["Al", "4c", 0.0153, 0.5007, 0.2283], ["Al", "4c", 0.1923, 0.0352, 0.7552], ["O", "2a", 0, 0.4846, 0], ["O", "4c", 0.0549, 0.2225, 0.2779], ["O", "4c", 0.0707, 0.6064, 0.6894], ["O", "4c", 0.0874, 0.7222, 0.2537], ["O", "4c", 0.1401, 0.03, 0.9535], ["O", "4c", 0.1616, 0.0296, 0.5303], ["O", "4c", 0.2383, 0.3012, 0.2278], ["O", "4c", 0.2472, 0.3006, 0.7664]], "relaxed_in": "r²SCAN", "starting_structure": "a guess, made by putting other elements into another crystal's structure, and relaxing or resizing it with learned potentials"}, "values": {"r²SCAN_gap_without_the_coupling_eV": 4.81, "r²SCAN_gap_with_the_coupling_eV": 4.81, "valence_top_at": "zone-boundary point k = (0, 0, 0.5)", "conduction_bottom_at": "Γ", "valence_spin_splitting_meV": 0, "valence_spin_splitting_coefficient_α_eV_Å": "under 0.05", "conduction_spin_splitting_meV": 0, "conduction_spin_splitting_coefficient_α_eV_Å": "under 0.05"}, "ground_state": {"method": "r²SCAN", "program": "dft", "energy_above_hull_meV_per_atom": 0, "magnetic_order": "none"}, "notes_on_the_results": {"notes": ["Without the coupling, neither edge is a threefold level that lies clear of the other bands, so no split-off energy is given.", "Spins at the valence edge: the band's two branches lie within 1 meV of each other. Near the zone-boundary point k = (0, 0, 0.5) they have no splitting that is linear in k, or one with a coefficient under 0.05 eV Å. The fit gives about 0.007, which is too small to be resolved here.", "Spins at the conduction edge: the band's two branches lie within 1 meV of each other. Near Γ they have no splitting that is linear in k, or one with a coefficient under 0.05 eV Å."]}, "run_times": {"this_property": ["r²SCAN+SOC single point with band energies (27 atoms, 24 k-points, with a search for the band edges over many further k-points): 2.1 min on 16 vCPUs (AMD EPYC)."]}}